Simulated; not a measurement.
{"formula": "TiPd12Ag3", "space_group": "P4/mmm", "property": "electric field gradients and quadrupole couplings", "method": {"name": "r²SCAN", "program": "our DFT code", "known_error": "In our tests on 74 crystals, none a known magnet or with a U, 83 quadrupole couplings lay typically 10% from the measured ones, but small ones can be far off, and in four salts with nearly degenerate d orbitals Fe's Mössbauer splittings were mostly 1.6 to 3 times too large."}, "notes": ["The gradients are for atoms at rest. Vzz is the tensor's principal value of largest size. A coupling is the size of eQVzz/h, for the isotope's tabulated quadrupole moment Q (Stone, IAEA, INDC(NDS)-0833, 2021). A site's number counts its element's sites in the structure's order.", "The gradients are those of the magnetic state, whose order, uneven filling of the orbitals or slight distortion can give a site a gradient or an asymmetry that the structure's symmetry forbids. Where it makes a site's atoms differ, the largest is given. An NQR line leaves out the hyperfine field of that order, which would split it."], "caution": "Some of these results are doubtful; see the notes after them.", "values": {"sites": {"Ti": {"Vzz_1e21_V_per_m2": -0.64, "asymmetry": 0.0, "Vzz_axis": "along c", "isotope": "49Ti", "quadrupole_coupling_size_MHz": 3.83, "highest_NQR_line_MHz": 0.82}, "Pd1": {"Vzz_1e21_V_per_m2": -7.4, "asymmetry": 0.0, "isotope": "105Pd", "quadrupole_coupling_size_MHz": 118, "highest_NQR_line_MHz": 35.4}, "Pd2": {"Vzz_1e21_V_per_m2": 3.43, "asymmetry": 0.0, "isotope": "105Pd", "quadrupole_coupling_size_MHz": 54.8, "highest_NQR_line_MHz": 16.4}, "Pd3": {"Vzz_1e21_V_per_m2": 1.56, "asymmetry": 0.0, "isotope": "105Pd", "quadrupole_coupling_size_MHz": 25.0, "highest_NQR_line_MHz": 7.49}, "Pd4": {"Vzz_1e21_V_per_m2": -4.92, "asymmetry": 0.02, "isotope": "105Pd", "quadrupole_coupling_size_MHz": 78.5, "highest_NQR_line_MHz": 23.5}, "Pd5": {"Vzz_1e21_V_per_m2": 2.2, "asymmetry": 0.35, "isotope": "105Pd", "quadrupole_coupling_size_MHz": 35.2, "highest_NQR_line_MHz": 10.3}, "Ag1": {"Vzz_1e21_V_per_m2": 0.0}, "Ag2": {"Vzz_1e21_V_per_m2": 0.87, "asymmetry": 0.0}}}, "structure": {"cell": {"a": 3.941, "c": 15.743}, "sites": [["Ti", "1a", 0, 0, 0], ["Pd", "1c", 0.5, 0.5, 0], ["Pd", "1d", 0.5, 0.5, 0.5], ["Pd", "2h", 0.5, 0.5, 0.2467], ["Pd", "4i", 0, 0.5, 0.1186], ["Pd", "4i", 0, 0.5, 0.3742], ["Ag", "1b", 0, 0, 0.5], ["Ag", "2g", 0, 0, 0.2478]], "relaxed_in": "r²SCAN", "starting_structure": "a calculated one from the Alexandria database"}, "ground_state": {"method": "r²SCAN", "program": "our DFT code", "energy_above_hull_meV_per_atom": 30, "magnetic_order": "ferromagnetic", "kind_of_order_is_decided_in_this_method": false}, "notes_on_the_results": {"notes": ["At Ag1, Vzz is under 0.005 in size, and is counted as zero.", "The gradient at Pd1, Pd2, Pd3, Pd4 and Pd5 is what is left of large parts that cancel. In our repeats of gradients over 0.3 × 10²¹ V/m² that passed our other checks, our DFT code's and VASP's sizes differed by over a quarter at 3 of 36 sites of Pd and 12 of 55 of Pt.", "At Pd1, Pd2, Pd3, Pd4, Pd5 and Ag2, a coarser mesh of k-points may change the gradient by up to a quarter, or by 0.04 × 10²¹ V/m² where it is small.", "The remaining notes are on the crystal's structure and ground state.", "DFT often gives a metal weak moments that the real one lacks, so this one's may not be real."]}, "run_times": {"this_property": ["Our DFT code, r²SCAN single point with electric field gradients, 2 runs (16 atoms, spin-polarised): 50 s (392 k-points) and 76 s (768 k-points) on 16 vCPUs (Intel Xeon)."]}}